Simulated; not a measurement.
{"formula": "NaBiTe2", "space_group": "R-3m", "property": "electric field gradients and quadrupole couplings", "method": {"name": "r²SCAN+rVV10", "program": "dft", "known_error": "In our tests on 74 crystals, 83 quadrupole couplings of various elements lay typically 10% from the measured ones, and within 25% four times in five, though small ones can be far off."}, "notes": ["The gradients are for atoms at rest. Vzz is the tensor's principal value of largest size. A coupling is the size of eQVzz/h, for the isotope's tabulated quadrupole moment Q (Stone, IAEA, INDC(NDS)-0833, 2021, and for Bi arXiv:2503.19488). The gradients are calculated with harder PAW data than usual, which can change the gradients at elements other than Bi by about a tenth.", "Spin–orbit coupling is left out, which can move the gradients at and beside Bi and Te. In our tests it moved some heavy elements' by next to nothing, and Bi's in Bi₂Se₃ by over half.", "The remaining notes are on the crystal's structure and ground state.", "Without spin–orbit coupling, the gap in r²SCAN+rVV10 of a compound of Pb, Bi or Po can be far wider than the real one, as it is in PbTe and Bi₂Te₃.", "With spin–orbit coupling a gap in r²SCAN+rVV10 is usually too narrow, so it needn't be nearer the real one than the gap without."], "structure": {"cell": {"a": 4.455, "c": 22.524}, "sites": [["Na", "3a", 0, 0, 0], ["Bi", "3b", 0, 0, 0.5], ["Te", "6c", 0, 0, 0.2468]], "relaxed_in": "r²SCAN+rVV10", "starting_structure": "a calculated one from the Materials Project"}, "values": {"sites": {"Na": {"Vzz_1e21_V_per_m2": -0.095, "asymmetry": 0.0, "isotope": "23Na", "quadrupole_coupling_size_MHz": 0.238, "highest_NQR_line_MHz": 0.119}, "Bi": {"Vzz_1e21_V_per_m2": 2.83, "asymmetry": 0.0, "Vzz_axis": "along c", "isotope": "209Bi", "quadrupole_coupling_size_MHz": 28.8, "highest_NQR_line_MHz": 4.81}, "Te": {"Vzz_1e21_V_per_m2": -1.13, "asymmetry": 0.0}}}, "ground_state": {"method": "r²SCAN+rVV10", "program": "dft", "energy_above_hull_meV_per_atom": 0, "magnetic_order": "none"}, "notes_on_the_results": {"notes": ["By Löwdin's projections, Bi's p orbital along the axis of Vzz holds 0.82 electrons, and the two across it 0.84 each on average. These counts move charge from anions to cations, so they compare only between sites with like neighbours, and to about 0.03 electron. In our tests an imbalance of under 0.2 electron followed the gradient poorly."]}, "run_times": {"this_property": ["r²SCAN+rVV10 single point with electric field gradients (4 atoms, 338 k-points, 800 eV cutoff): 37 s on 4 vCPUs (Intel Xeon).", "r²SCAN+rVV10 single point (4 atoms, 338 k-points): 9 s on 4 vCPUs (AMD EPYC).", "Together these used 3.1 vCPU-minutes."]}}